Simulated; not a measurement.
{"formula": "MoRhPd2", "space_group": "R3m", "property": "plasma frequency and Fermi velocity", "method": {"name": "r²SCAN", "program": "The DFT code and BoltzTraP2 26.3.1", "known_error": "In our tests on 28 metals, its plasma frequencies missed the measured ones by 13% in the median and were mostly too high, most of all in the magnets Fe and FeSn, at 1.7 and 2.6 times the measured."}, "notes": ["BoltzTraP2 interpolated the bands from 338 irreducible k-points. The sums over the Fermi surface are at 300 K, without spin–orbit coupling. The plasma frequency is Drude's, unscreened. All electrons are taken to have one mean free path λ, which isn't calculated. Correlations that make electrons heavier are left out."], "values": {"plasma_frequency_eV": 6.59, "rms_fermi_velocity_1e5_m_per_s": 5.31, "resistivity_times_mean_free_path_1e-16_ohm_m2": 6.61, "lowest_plasma_frequency_eV": 4.37, "highest_plasma_frequency_eV": 7.46, "resistivity_times_mean_free_path_along_best_axis_1e-16_ohm_m2": 5.13, "resistivity_times_mean_free_path_along_worst_axis_1e-16_ohm_m2": 15.7}, "structure": {"cell": {"a": 2.747, "c": 27.05}, "sites": [["Mo", "3a", 0, 0, 0], ["Rh", "3a", 0, 0, 0.2549], ["Pd", "3a", 0, 0, 0.5025], ["Pd", "3a", 0, 0, 0.7499]], "relaxed_in": "r²SCAN", "starting_structure": "a calculated one from the Alexandria database"}, "ground_state": {"method": "r²SCAN", "program": "dft", "energy_above_hull_meV_per_atom": 86, "magnetic_order": "none"}, "notes_on_the_results": {"notes": ["The plasma frequency is 7.46 eV in the ab plane and 4.37 along c, with a root mean square of 6.59. On their own k-mesh, these sums have 0.87 states per eV and atom at the Fermi level.", "The resistivity times λ is 5.13 × 10⁻¹⁶ Ω m² in the ab plane and 15.7 along c, with a harmonic mean of 6.61."]}, "run_times": {"this_property": ["r²SCAN single point with band energies, 3 runs (4 atoms, 784 k-points): from 18 s (bands at 140 k-points) to 26 s (bands at 320 k-points) on 4 vCPUs (Intel Xeon), summing to 70 s.", "BoltzTraP2, band interpolation and Boltzmann transport, 2 runs (4 atoms, 9 bands): 13 s (140 irreducible k-points) and 17 s (338 irreducible k-points) on 4 vCPUs (AMD EPYC).", "Together these used 6.7 vCPU-minutes."]}}